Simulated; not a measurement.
{"formula": "Al(SH)S", "space_group": "Pm", "property": "effective masses", "method": {"name": "r²SCAN+rVV10 without spin–orbit coupling or phonons, as the bare bands' conductivity masses, averaged over each edge's carriers at 300 K", "program": "The DFT code and BoltzTraP2 26.3.1", "known_error": "In our tests against HSE06 with spin–orbit coupling, r²SCAN's mean masses were 8% off for the electrons of 12 semiconductors and 13% off for the holes of nine, which were mostly too light."}, "notes": ["A carrier's mass is the harmonic mean over directions.", "The distance to the next band is the least at one k-point, among the states within 0.1 eV of the edge.", "Coordinates of k are in the reciprocal axes of the conventional cell.", "The remaining notes are on the crystal's structure and ground state.", "The gap in r²SCAN+rVV10 is typically 20 to 30% too narrow, by our tests."], "structure": {"cell": {"a": 5.156, "b": 5.856, "c": 5.126, "beta": 89.88}, "sites": [["Al", "2c", 0, 0.2499, 0], ["H", "1a", 0.0912, 0, 0.555], ["H", "1b", 0.4557, 0.5, 0.0504], ["S", "1a", 0.2622, 0, 0.7637], ["S", "1a", 0.787, 0, 0.2449], ["S", "1b", 0.2613, 0.5, 0.2379], ["S", "1b", 0.7827, 0.5, 0.7608]], "relaxed_in": "r²SCAN+rVV10", "starting_structure": "a calculated one from the Open Quantum Materials Database"}, "values": {"electron_mass_mₑ": 1.0, "electron_masses_by_direction_mₑ": {"at 3° from the normal to the ab plane": 0.71, "along b": 0.98, "at 3° from a": 1.9}, "electron_density_of_states_mass_mₑ": 1.2, "effective_density_of_conduction_states_at_300_K_per_cm3": 3.3e+19, "conduction_bottom_at": "Γ", "distance_to_the_next_conduction_band_eV": 0.09, "hole_mass_mₑ": 1.5, "hole_masses_by_direction_mₑ": {"at 19° from [10−1]": 1.0, "at 20° from [101]": 1.3, "along b": 3.3}, "hole_density_of_states_mass_mₑ": 2.2, "effective_density_of_valence_states_at_300_K_per_cm3": 8.5e+19, "valence_top_at": "near k = (0.5, 0.4, 0.5)", "distance_to_the_next_valence_band_eV": 0.01}, "ground_state": {"method": "r²SCAN+rVV10", "program": "dft", "energy_above_hull_meV_per_atom": 46, "magnetic_order": "none"}, "run_times": {"this_property": ["r²SCAN+rVV10 single point with band energies, 2 runs (8 atoms, 72 k-points): 7 s (bands at 1 k-point) and 13 s (bands at 102 k-points) on 4 vCPUs (Intel Xeon).", "r²SCAN+rVV10 single point with band energies, 4 runs (8 atoms, 72 k-points): from 7 s (bands at 295 k-points) to 8 s (bands at 267 k-points) on 16 vCPUs, summing to 29 s.", "BoltzTraP2, band interpolation and Boltzmann transport (8 atoms, 4 bands, 624 irreducible k-points): 10 s on 4 vCPUs (AMD EPYC).", "Together these used 9.7 vCPU-minutes."]}}